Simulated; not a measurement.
{"step": "Co(iPr-amd)2* → Co(CH3CH(CH2)NC(CH3)NCH(CH3)CH3)(iPr-amd)* + H*", "covered_by": "Co*, 32 in the cell, or 20.5 a nm²", "abbreviations": {"iPr-amd": "N,N'-diisopropylacetamidinate, C8H17N2"}, "face": "CoSi(100)", "about": "Part of a network of reactions for the thermal atomic layer deposition of CoSi on itself. The slab was cut from the crystal at rev-vdW-DF2's lattice (a = 4.419 Å), and is 7.5 Å thick, with its lowest 50% of atoms held and Co and Si outermost. In rev-vdW-DF2 it had the lowest surface energy, by only 1 to 3%, of 29 endings of 6 low-index faces that aren't polar, each in its smallest cell, at chemical potentials midway between those of the film's equilibria with its two neighbouring solids. In rev-vdW-DF2's tests of this slab with Cl, CO and an adatom, a finer k-mesh than the energies' moved an energy of adsorption by up to 0.008 eV (0.5%), a wider cell (where the site was the same) by 0.005 eV (0.3%), and more held layers by 0.01 eV (0.7%), where the percentages are of those energies' mean size. The clean slab has no moment in rev-vdW-DF2, but r²SCAN+rVV10 has a magnetic state that is 20 meV an atom lower, which isn't used.", "method": "Plane-wave PAW DFT in our DFT code. rev-vdW-DF2 made the structures and vibrations, from starts that learned potentials proposed, and r²SCAN+rVV10, optB88-vdW and RPBE are single points on those structures. optB88-vdW is close kin to rev-vdW-DF2, so their agreement shows little. RPBE has no dispersion, so it binds large fragments too weakly, to the slab and to each other. A star marks what is adsorbed. Energies are electronic, with no zero-point energy unless they say so. PET-MAD ran with D3 dispersion. The slab is Co64Si64, with its lowest 64 atoms held, in a cell of 1.56 nm² by 27.5 Å, with a dipole correction. Its k-mesh is 2×2 shifted for structures and 2×2 shifted for energies, which are extrapolated from a Gaussian smearing of 0.2 eV. Each energy had a search for lower electronic states. rev-vdW-DF2's also tested for a magnet, and the other methods have spin only where it found one. In a bond or a structure the slab's atoms are marked (s) and the layer's (l), and z is from the slab's highest atom under the layer alone. Atoms count as bonded within 1.22 times the sum of their covalent radii plus 0.1 Å, and hollows of different stacking aren't told apart. Wavenumbers are with the slab held still, so by the reduced mass the stretch of a bond to one of its atoms is too low, by up to about half where that atom is much the lighter. The layer is held still too, so the stretch of a heavy atom's bond to one of its light atoms can be several times too low. The layer serves as the surface. Its atoms stay near their places in the lowest arrangement found in which all touch the slab, and none of the slab's moves by over about 1.8 Å. Each energy is taken against that layer alone. Whatever the equation names is added to the whole layer. Whether such a layer would form, or last at a process's temperature, isn't tested here. Each reactant and product is at its lowest found, in a cell of its own with the whole layer.", "the_layer_alone_in_rev-vdW-DF2": {"copies_by_their_bonds": {"Co to 1 Co and 1 Si": 16, "Co to 2 Co and 3 Si": 8, "Co to 3 Co and 2 Si": 8}, "contacts_of_bonding_length_between_copies": {"Co–Co": 96}}, "search": "The learned potential PET-MAD began 18 scans and 40 guesses with the bonds half made, and refined the lowest. Another search began from a low pose of Co(iPr-amd)2* that DFT had relaxed. DFT tried only the lowest few paths, and a lower one may exist. Moves between sites are taken to be faster than the step.", "known_errors": ["Against 15 barriers of small molecules on Ru, Rh, Ir and NiAl, derived from measurements (three are those of functionals that match molecular beams, one of them RPBE), the mean absolute error was 0.41 eV (46% of the mean size) in rev-vdW-DF2, 0.50 (55%) in r²SCAN+rVV10, 0.35 (39%) in optB88-vdW and 0.16 (18%) in RPBE. On average rev-vdW-DF2 put the 7 from the gas 0.56 eV (77%) too low, the 5 splittings on the surface 0.29 eV (31%) too low and the 3 recombinations 0.28 eV (22%) too high. In rev-vdW-DF2, 29 differences between them of over 0.2 eV (0.87 on average) were 58% off, and 86% had the right sign. So rev-vdW-DF2 missed our pass mark (0.2 eV and 25%, with differences under 50% off and 85% right in sign). RPBE met it. Trends between faces are barely tested. No measured case had a halogen, a precursor or a large ligand, or was on Mo or a silicide.", "In all 26 whole reactions that were checked against tabulated enthalpies (of metal halides, carbonyls and RuO₄), all four methods put the way from the gaseous precursor to the film too far uphill, by a mean 1.6 to 1.9 eV a molecule (47% to 57% of the mean size). Their spread doesn't show this error, and how it's shared among the steps is unknown.", "That check is of clean faces. Among spectators only two values were checked, water's binding among O on Ru and CO's barrier to burning among O on Rh (with 0.44 of a layer, against the measured 0.5), and the mean absolute error was 0.18 eV (20% of the mean size) in rev-vdW-DF2, 0.33 (37%) in r²SCAN+rVV10, 0.18 (21%) in optB88-vdW and 0.27 (30%) in RPBE. These are too few for a pass.", "A lower arrangement may exist. A fragment that is no step's reactant has seldom had such a start.", "Of 161 random states and tops on covered faces, a search twice as long from another seed found one lower by over 0.1 eV for 29 (18%), by 1.12 eV at most, and only a higher one for 25. It found one for 1 of the 2 that had none.", "In 14 random cases with no spin in the narrower cells, VASP's r²SCAN+rVV10 gave the saddles' heights over their two ends within 0.008 eV of this program's on average (1.0% of their mean size), and 0.04 eV at worst."], "outcome": "The top is a saddle that was converged on DFT's forces, with a negative curvature along its mode. DFT relaxations from its two sides gave the structures before and after it. Those could stop at 0.05 eV/Å, so either may be a shelf and no true minimum.", "top_above_the_reactants_eV": {"covered": {"rev-vdW-DF2": 0.66, "optB88-vdW": 0.74, "RPBE": 0.84}, "clean": {"rev-vdW-DF2": 0.52, "r²SCAN+rVV10": 0.49, "optB88-vdW": 0.62, "RPBE": 0.63}}, "top_above_the_free_molecule_eV": {"covered": {"rev-vdW-DF2": -4.31, "optB88-vdW": -4.33, "RPBE": 0.35, "range": "4.68 eV, 156% of their mean size (0.02 eV without RPBE)", "signs": "differ, but only by RPBE's"}, "clean": {"rev-vdW-DF2": -3.83, "optB88-vdW": -3.81, "RPBE": 0.37}}, "rise_of_the_top_from_the_clean_face_eV": {"rev-vdW-DF2": -0.48, "optB88-vdW": -0.52, "RPBE": -0.02, "range": "0.50 eV, 147% of their mean size (0.04 eV without RPBE)", "signs": "too near zero to tell"}, "rates": {"about": "By transition-state theory, at kT/h over the highest in free energy of the top and the two sides, with no tunnelling, diffusion or count of equivalent paths. Where two fragments meet, a constant is per site, and is to be multiplied by both coverages. The adsorbate's atoms vibrate harmonically on a rigid slab, with imaginary modes and those under 50 cm⁻¹ raised to that, which understates the entropy of what is loosely bound. They leave out the layer's own vibrations and the entropy of its arrangements. The products apart have no energy here, so no rise to them is counted.", "°C": [200, 300, 400], "forward": {"rev-vdW-DF2_zero_point_change_to_the_top_eV": -0.16, "rev-vdW-DF2_prefactor_over_the_top_at_300_°C_per_s": "2.8e+12", "log10_rate_constant_per_s": {"rev-vdW-DF2": [7.0, 8.0, 8.7], "r²SCAN+rVV10": [7.8, 8.7, 9.3], "optB88-vdW": [6.2, 7.3, 8.1], "RPBE": [5.2, 6.5, 7.4], "range": [2.6, 2.2, 1.9], "range_without_RPBE": [1.6, 1.4, 1.2]}}, "from_the_gas": {"about": "Of an ideal gas that is trapped at every collision, and then either leaves or takes this step, on 15 sites a nm².", "collisions_per_site_and_s_at_10_Pa": [4400.0, 4000.0, 3700.0], "log10_chance_per_collision": {"rev-vdW-DF2": [0.0, 0.0, 0.0], "optB88-vdW": [0.0, 0.0, 0.0], "RPBE": [-12.0, -11.5, -11.2], "range": [12.0, 11.5, 11.2], "range_without_RPBE": [0.0, 0.0, 0.0]}}}, "in_rev-vdW-DF2": {"apart": {"Co(iPr-amd)2*": "Co to 5 Co; N to 1 Co (×4)"}, "along_the_path": {"before": {"eV_against_the_top_on_the_structures_mesh": -0.68, "parting_C10–H12_Å": 1.1, "bonded": "Co to 5 Co; N to 1 Co (×4)"}, "top": {"eV_against_the_top_on_the_structures_mesh": 0.0, "parting_C10–H12_Å": 1.58, "bonded": "Co to 5 Co; N to 1 Co (×4); C to 1 Co; H to 1 Co"}, "after": {"eV_against_the_top_on_the_structures_mesh": -0.68, "parting_C10–H12_Å": 2.83, "bonded": "Co to 5 Co; N to 1 Co (×4); C to 1 Co; H to 3 Co"}}, "at_the_top": {"bonds_to_the_slab_Å": {"Co1–Co(l)": [2.34, 2.38, 2.39, 2.4, 2.7], "N7–Co(l)": [1.89], "C10–Co(l)": [2.09], "H12–Co(l)": [1.59], "N18–Co(l)": [2.04], "N34–Co(l)": [1.95], "N45–Co(l)": [2.0]}, "own_bonds_Å": {"C2–C6": 1.51, "C6–N7": 1.34, "N7–C8": 1.48, "C8–C10": 1.53, "C8–C14": 1.54, "Co1–N18": 2.06, "C6–N18": 1.38, "N18–C19": 1.5, "C19–C21": 1.52, "C19–C25": 1.54, "C29–C33": 1.51, "C33–N34": 1.32, "N34–C35": 1.49, "C35–C37": 1.53, "C35–C41": 1.53, "Co1–N45": 2.11, "C33–N45": 1.38, "N45–C46": 1.5, "C46–C48": 1.53, "C46–C52": 1.53}, "bader_charge_e": -0.78, "bader_charges_e": {"Co1": 0.45, "C2": 0.01, "C6": 0.91, "N7": -1.1, "C8": 0.34, "C10": -0.17, "C14": 0.02, "N18": -1.07, "C19": 0.32, "C21": -0.01, "C25": 0.02, "C29": 0.02, "C33": 0.96, "N34": -1.1, "C35": 0.31, "C37": 0.01, "C41": 0.02, "N45": -1.08, "C46": 0.31, "C48": 0.01, "C52": 0.01}, "work_function_eV": {"the_layer_alone": 5.01, "with_it": 3.48}, "moment_of_the_cell_μB": {"the_layer_alone": 54.99, "with_it": 53.9}, "wavenumbers_cm-1": "826i 57 67 69 72 76 90 98 107 113 119 130 132 136 147 152 156 168 172 178 180 201 207 211 223 225 236 240 249 263 266 268 277 287 305 317 323 330 352 357 386 412 418 419 423 434 458 476 489 499 531 564 569 573 650 696 705 756 790 797 808 854 865 887 888 901 907 909 930 930 931 936 967 982 986 998 1002 1018 1042 1074 1093 1100 1105 1110 1111 1114 1118 1138 1141 1153 1157 1248 1269 1275 1276 1282 1298 1310 1312 1334 1336 1337 1341 1344 1348 1351 1359 1361 1362 1368 1382 1390 1408 1412 1417 1419 1422 1424 1429 1431 1435 1437 1442 1444 1447 1448 1453 1455 1458 1464 1480 1518 2775 2813 2889 2895 2899 2915 2918 2932 2941 2942 2946 2948 2957 2960 2969 2972 2975 2990 2995 2999 3001 3004 3005 3008 3012 3016 3021 3023 3037 3043 3050 3063 3118", "sum_of_the_atoms_moments_without_their_signs_μB": {"about": "Some moments are opposed, so a change in the cell's moment may be one of their order.", "the_layer_alone": 56.4, "with_it": 56.0}, "structure_Å": "Co1 0.00 0.00 3.30; C2 -2.51 -3.13 5.27; H3 -3.57 -3.31 5.07; H4 -1.95 -3.99 4.86; H5 -2.35 -3.09 6.35; C6 -2.07 -1.89 4.52; N7 -2.97 -1.05 4.01; C8 -4.28 -0.73 4.62; H9 -5.07 -1.38 4.17; C10 -4.58 0.72 4.21; H11 -5.50 1.07 4.69; H12 -5.43 0.66 2.88; H13 -3.76 1.40 4.49; C14 -4.37 -0.87 6.15; H15 -3.49 -0.43 6.65; H16 -5.26 -0.34 6.51; H17 -4.46 -1.92 6.47; N18 -0.73 -1.67 4.28; C19 0.19 -2.30 5.28; H20 -0.06 -3.38 5.37; C21 1.65 -2.20 4.86; H22 2.30 -2.57 5.67; H23 1.86 -2.80 3.96; H24 1.92 -1.16 4.65; C25 0.04 -1.62 6.65; H26 -1.00 -1.57 6.99; H27 0.43 -0.59 6.59; H28 0.62 -2.16 7.40; C29 1.49 2.47 6.28; H30 2.32 1.98 6.80; H31 0.59 2.33 6.87; H32 1.71 3.55 6.25; C33 1.34 1.95 4.87; N34 2.40 1.62 4.15; C35 3.79 1.67 4.69; H36 4.40 1.52 3.77; C37 4.24 3.03 5.24; H38 3.82 3.85 4.64; H39 5.34 3.09 5.13; H40 4.00 3.20 6.29; C41 4.12 0.48 5.59; H42 5.14 0.60 5.99; H43 3.44 0.37 6.45; H44 4.09 -0.45 5.01; N45 0.10 1.86 4.29; C46 -1.13 2.39 4.97; H47 -1.88 2.30 4.17; C48 -1.66 1.54 6.13; H49 -1.74 0.50 5.80; H50 -2.66 1.90 6.41; H51 -1.04 1.56 7.04; C52 -1.07 3.89 5.31; H53 -0.55 4.45 4.52; H54 -2.10 4.28 5.37; H55 -0.58 4.10 6.27; Co(l) -0.63 -2.08 2.29; Co(l) -1.30 0.39 1.40; Co(l) 0.90 -0.65 1.19; Co(l) -0.07 2.19 2.33; Co(l) 2.26 1.07 2.28; Co(l) -3.04 -0.98 2.12; Co(l) -4.08 1.20 2.23"}}, "notes": ["Each method takes the free molecule at its own lowest spin, with 1 unpaired electron in rev-vdW-DF2, but 3 in r²SCAN+rVV10 and 3 in RPBE. On the surface they all began from rev-vdW-DF2's spin, so one that favours another may bind it too weakly, by up to several tenths of an eV."], "doubts": ["Some of these results are doubtful; see the notes after them."], "notes_on_the_results": {"doubts": ["Co(iPr-amd)2* has a moment, but r²SCAN+rVV10 would make the whole slab a magnet. So that method ran without spin, and its energy includes rev-vdW-DF2's change with spin, of -6.08 eV.", "Co(iPr-amd)2* has a moment in RPBE that differs from rev-vdW-DF2's by over 2 μB, so that energy may include the slab's own magnetism.", "Co(iPr-amd)2* on the clean face has a moment, but r²SCAN+rVV10 would make the whole slab a magnet. So that method ran without spin, and its energy includes rev-vdW-DF2's change with spin, of -0.08 eV.", "The top has a moment, but r²SCAN+rVV10 would make the whole slab a magnet. So that method ran without spin, and its energy includes rev-vdW-DF2's change with spin, of -5.89 eV.", "The top has a moment in RPBE that differs from rev-vdW-DF2's by over 2 μB, so that energy may include the slab's own magnetism.", "The layer alone has a moment, but r²SCAN+rVV10 would make the whole slab a magnet. So that method ran without spin, and its energy includes rev-vdW-DF2's change with spin, of -6.51 eV.", "The clean face's top has a moment, but r²SCAN+rVV10 would make the whole slab a magnet. So that method ran without spin, and its energy includes rev-vdW-DF2's change with spin, of -0.06 eV."]}, "run_times": ["a search for a fragment's layers with the learned potential PET-MAD (165 atoms): 9,446 s on 16 vCPUs (AMD EPYC).", "anneals by molecular dynamics, and relaxations with a learned potential, and not DFT (160 atoms): 124 s on one shared H100.", "relaxations with a learned potential, and not DFT (160 atoms): 2 s on one shared H100.", "rev-vdW-DF2 relaxation of a slab in our DFT code, 4 runs (160 atoms): 483 to 549 s each on 16 vCPUs (AMD EPYC).", "rev-vdW-DF2 single point on a slab in our DFT code, with a search for lower electronic states, 6 runs (160 to 215 atoms): 83 to 1,660 s each on 16 vCPUs (AMD EPYC, Intel Xeon).", "a search for a fragment's poses with the learned potential PET-MAD (215 atoms): 5,576 s on 16 vCPUs (AMD EPYC).", "a search for a step's saddles with the learned potential PET-MAD, 2 runs (215 atoms): 2,693 to 4,392 s each on 16 vCPUs (AMD EPYC, Intel Xeon).", "rev-vdW-DF2 search for a saddle and its ends in our DFT code, with the learned potential PET-MAD choosing the steps, 2 runs (215 atoms): 5,654 to 12,063 s each on 16 vCPUs (AMD EPYC, Intel Xeon).", "r²SCAN+rVV10 single point on a slab in our DFT code, with a search for lower electronic states, 2 runs (160 to 215 atoms): 435 to 828 s each on 16 vCPUs (Intel Xeon).", "optB88-vdW single point on a slab in our DFT code, with a search for lower electronic states, 2 runs (160 to 215 atoms): 608 to 1,579 s each on 16 vCPUs (AMD EPYC).", "RPBE single point on a slab in our DFT code, with a search for lower electronic states, 2 runs (160 to 215 atoms): 1,016 to 4,108 s each on 16 vCPUs (AMD EPYC, Intel Xeon).", "rev-vdW-DF2 force constants of an adsorbate by finite differences in our DFT code, 10 runs (215 atoms): 2,187 to 10,419 s each on 16 vCPUs (AMD EPYC, Intel Xeon)."]}